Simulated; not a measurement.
{"formula": "NaInTe2", "space_group": "I4/mcm", "property": "spin–orbit splittings at the band edges", "method": {"name": "r²SCAN with spin–orbit coupling", "program": "dft", "known_error": "In our tests on 11 semiconductors with no atom heavier than tellurium, r²SCAN's split-off energies were typically 5% under the measured ones (in Carrier and Wei, arXiv:cond-mat/0403409), while its gaps are usually too narrow, and its spin splittings have had only one test against measurement (Sakano et al., arXiv:1205.3005)."}, "notes": ["The bands, and so the gap, were made self-consistent with spin–orbit coupling, with no atom moved.", "The crystal has an inversion, which with time reversal keeps every level twofold, so no band's spins are split.", "Coordinates of k are in the reciprocal axes of the conventional cell.", "The remaining notes are on the crystal's structure and ground state.", "Without spin–orbit coupling, a narrow gap in r²SCAN+rVV10 of a compound of Sb, Te, Hg or Tl can be too wide as well as too narrow."], "caution": "The crystal's structure or ground state is in some doubt; see the notes after the results.", "structure": {"cell": {"a": 8.279, "c": 7.198}, "sites": [["Na", "4a", 0, 0, 0.25], ["In", "4b", 0, 0.5, 0.25], ["Te", "8h", 0.1855, 0.6855, 0]], "relaxed_in": "r²SCAN+rVV10", "starting_structure": "a measured one from the Crystallography Open Database"}, "values": {"r²SCAN_gap_without_the_coupling_eV": 0.97, "r²SCAN_gap_with_the_coupling_eV": 0.9, "valence_top_at": "near k = (0.19, 0.19, 0)", "conduction_bottom_at": "zone-boundary point k = (1, 0, 0)", "valence_spin_splitting_meV": 0, "valence_spin_splitting_coefficient_α_eV_Å": 0, "conduction_spin_splitting_meV": 0, "conduction_spin_splitting_coefficient_α_eV_Å": 0}, "ground_state": {"method": "r²SCAN+rVV10", "program": "dft", "energy_above_hull_meV_per_atom": 0, "magnetic_order": "none"}, "notes_on_the_results": {"notes": ["Without the coupling, neither edge is a threefold level that lies clear of the other bands, so no split-off energy is given.", "The remaining notes are on the crystal's structure and ground state.", "Only estimates put some other structures of this formula higher, so one may still be lower. They rest partly on a stored DFT result in the DFT code's r²SCAN, shifted by a fit to the scale of the DFT code's r²SCAN+rVV10, and partly on a structure that a learned potential relaxed, and DFT didn't."]}, "run_times": {"this_property": ["r²SCAN single point, 2 runs (8 atoms): 9 s (45 k-points) and 10 s (192 k-points) on 4 vCPUs.", "r²SCAN single point with band energies, 2 runs (8 atoms, 5×5×5 k-mesh): 8 s (bands at 16 k-points) and 16 s (bands at 59 k-points) on 4 vCPUs (Intel Xeon).", "r²SCAN+SOC single point with band energies (8 atoms, 4×4×4 k-mesh, with a search for the band edges over many further k-points): 7 s on 16 vCPUs (AMD EPYC).", "Together these used 4.7 vCPU-minutes."]}}